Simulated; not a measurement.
{"formula": "Ni3Pd2AuSe8", "space_group": "R3m", "property": "magnetic ground state among collinear orders", "method": {"name": "r²SCAN", "program": "dft", "known_error": "On metals of V to Ni other than oxides and halides in our tests, it told rightly whether a magnet has a net moment or is an antiferromagnet in 82 of 96, made strong magnets' net moments 14% too large on average, and gave moments to 13 of 22 that have no magnetic order. Its competing phases and elements may have used any of our builds. Put on one zero, their energies agreed within 0.13 meV per atom in nine of ten, but about one magnetic run in fifty ended in another state."}, "notes": ["The moments are spins alone, and a site's is that within a sphere whose radius is about 0.4 of its atom's shortest bond.", "A label such as Pd2 counts that element's sites, in the structure's order.", "The values with spin–orbit coupling rest on a further run, with no atom moved and the spins started along c. All the others leave it out.", "The polarisation is averaged over about 0.1 eV.", "Moments that are too large can reverse the polarisation's sign, as they do in iron.", "In our tests r²SCAN made most magnetic metals' net moments too large, a few by over half. A weak moment can be several times too large, and even a large one may not be real.", "Without a U, r²SCAN can turn an insulating sulfide or selenide with moments into a metal, as r²SCAN did GaV₄S₈ in our tests, though most such metals had no gap in HSE06 either."], "caution": "Some of these results are doubtful; see the notes after them.", "values": {"magnetic_order": "ferromagnetic", "kind_of_order_is_decided_in_this_method": false, "net_moment_μB_per_formula_unit": 1.29, "magnetisation_T": 0.054, "site_moments_μB": {"Ni": 0.48, "Pd2": -0.09}, "spin_polarisation_at_fermi_level_percent": 36, "with_spin_orbit": {"sizes_of_spin_moments_μB": {"Ni": 0.53}, "net_spin_moment_μB_per_formula_unit": 1.53}, "without_it_on_the_same_k_points": {"sizes_of_spin_moments_μB": {"Ni": 0.54}, "net_spin_moment_μB_per_formula_unit": 1.54}, "list_of_orders": [{"order": "parallel spins", "energy_meV_per_magnetic_atom": 0}, {"order": "spins opposed in 2/3 of the Ni–Ni pairs at 3.59 Å, 2/3 at 3.65 Å, 2/3 at 6.42 Å and none at 7.25 Å", "energy_meV_per_magnetic_atom": 4.7}, {"order": "spins opposed in 2/3 of the Ni–Ni pairs at 7.25 Å (0.5 μB on only 1/3 of the Ni)", "energy_meV_per_magnetic_atom": 8.4}, {"order": "spins opposed in 2/3 of the Ni–Ni pairs at 3.59 Å, 2/3 at 3.65 Å, 1/3 at 6.42 Å and none at 7.25 Å (0.3 μB on Ni)", "energy_meV_per_magnetic_atom": 13.6}]}, "structure": {"cell": {"a": 7.225, "c": 18.318}, "sites": [["Ni", "9b", 0.1652, 0.8348, 0], ["Pd", "3a", 0, 0, 0.166], ["Pd", "3a", 0, 0, 0.7955], ["Au", "3a", 0, 0, 0.5345], ["Se", "3a", 0, 0, 0.3988], ["Se", "3a", 0, 0, 0.9311], ["Se", "9b", 0.1494, 0.8506, 0.2585], ["Se", "9b", 0.1813, 0.8187, 0.7421]], "relaxed_in": "r²SCAN", "starting_structure": "a calculated one from the Alexandria database"}, "ground_state": {"method": "r²SCAN", "program": "dft", "energy_above_hull_meV_per_atom": 34}, "notes_on_the_results": {"notes": ["By their coarse meshes of k-points, the list's energies can be several meV off.", "The magnetic order is undecided, since the lowest states are too close to rank with confidence. One of them has a net moment of 0.5 μB per formula unit, and the values are for another. DFT often gives a metal weak moments that the real one lacks, so this one's may not be real.", "This is the lowest state found from 12 collinear starts. The list's distances and energies, per Ni, are from rougher runs with fewer k-points, on the structure relaxed from parallel spins. With the two compared states relaxed and with the full k-points, the best other state lies 2.3 meV per Ni higher. The list leaves out further states, from +14.4 up."]}}